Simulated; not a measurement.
{"formula": "Sc3PbC", "space_group": "Pm-3m", "property": "relaxed structure and formation energy", "method": {"name": "r²SCAN", "program": "dft", "known_error": "On alloys and other crystals with few anions or none in our tests, it missed measured formation enthalpies by 0.05 eV per atom and volumes by 1.5% on average. Its competing phases and elements may have used one too. Put on one zero, their energies agreed within 0.13 meV per atom in nine of ten, but about one magnetic run in fifty ended in another state."}, "notes": ["A learned potential took the relaxation's first steps, and DFT finished it. No distortion of lower symmetry was looked for, except any that an order of spins or orbitals brings, so the crystal may be unstable against one.", "The values with spin–orbit coupling rest on a further run, with no atom moved. All the others leave it out.", "The hull is built from a list of measured and predicted phases of these elements, in the same method. Most of those were relaxed by a learned potential and then loosely by DFT, which in a few left the potential's cell as it was.", "In our tests the cohesive energies of 22 transition metals missed by 0.4 eV per atom on average, and a compound carries its elements' errors in proportion.", "Without spin–orbit coupling, which lowers free atoms of Tl, Pb, Bi and Po, the cohesive energy is too high.", "The states at the Fermi level are averaged over about 0.1 eV.", "Our list of phases has no other structure of this formula, so none was compared."], "values": {"formation_energy_eV_per_atom": -0.814, "energy_above_hull_meV_per_atom": 0, "cohesive_energy_eV_per_atom": 5.32, "band_gap_eV": 0.0, "states_at_fermi_level_per_eV_per_atom": 0.51, "unenhanced_sommerfeld_coefficient_mJ_per_K2_per_mol_of_atoms": 1.21, "density_g_per_cm3": 6.26, "volume_Å3_per_atom": 18.79, "magnetic_order": "none", "formation_energy_with_spin_orbit_eV_per_atom": -0.818, "band_gap_with_spin_orbit_eV": 0.0, "states_at_fermi_level_with_spin_orbit_per_eV_per_atom": 0.51, "dimensions_of_bonding": 3, "is_polar": false, "nearest_neighbours_Å": {"Sc–C": 2.27, "Sc–Pb": 3.21}, "neighbours": {"Sc": "2 C at 2.27 Å (180° apart), 8 Sc at 3.21 Å and 4 Pb at 3.21 Å", "Pb": "12 Sc at 3.21 Å [cuboctahedron]", "C": "6 Sc at 2.27 Å [CSc₆ octahedron]"}, "lowest_mixture_of_other_formulas": [{"formula": "Sc10Pb4C3", "space_group": "I4/mmm", "share_of_atoms": 0.85, "formation_energy_eV_per_atom": -0.796, "structure_is_from": "Alexandria"}, {"formula": "Sc2C", "space_group": "R-3m", "share_of_atoms": 0.15, "formation_energy_eV_per_atom": -0.579, "structure_is_by_analogy": true}], "energy_above_that_mixture_meV_per_atom": -50}, "structure": {"cell": {"a": 4.546}, "sites": [["Sc", "3c", 0, 0.5, 0.5], ["Pb", "1a", 0, 0, 0], ["C", "1b", 0.5, 0.5, 0.5]], "relaxed_in": "r²SCAN", "before_relaxation": {"source": "a calculated one from the Materials Project", "space_group": "Pm-3m", "cell": {"a": 4.554}, "sites": [["Sc", "3c", 0, 0.5, 0.5], ["Pb", "1a", 0, 0, 0], ["C", "1b", 0.5, 0.5, 0.5]]}}, "notes_on_the_results": {"notes": ["The formation energy is relative to hcp Sc (ferromagnetic in r²SCAN, unlike the real metal; the moments lower it by about 40 meV per atom), fcc Pb and graphite.", "The relaxed crystal is itself among the listed phases, one from the Materials Project, and the Materials Project or the COD lists a sample in its space group.", "No lower state came from starting with parallel spins."]}, "run_times": {"relaxation_and_ground_state": ["r²SCAN single point, 5 runs (5 atoms): from 5 s (5×5×5 k-mesh, spin-polarised) to 6 s (500 k-points, spin-polarised, light settings) on 4 vCPUs (AMD EPYC), summing to 27 s.", "r²SCAN relaxation (5 atoms, 500 k-points, 4 steps): 7 s on 4 vCPUs (AMD EPYC).", "r²SCAN single point with band energies (5 atoms, 500 k-points, bands at 91 k-points): 8 s on 4 vCPUs (AMD EPYC).", "r²SCAN single point with density of states (5 atoms, 256 k-points, 2,048-point k-mesh for the density of states): 8 s on 4 vCPUs (AMD EPYC).", "r²SCAN+SOC single point with density of states (5 atoms, 256 k-points, 2,048-point k-mesh for the density of states): 7 s on 16 vCPUs (AMD EPYC).", "Together these used 5.2 vCPU-minutes."]}}